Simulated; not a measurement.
{"material": "amorphous Sn₀.₈La₀.₂O₁.₉ on 4H-SiC", "family": "amorphous insulators on GaN and silicon carbide", "design": {"channel": "4H-SiC", "host": "Sn", "guest": "La", "share": 0.2, "nitrogen": 0}, "what": "one periodic stack of amorphous Sn₀.₈La₀.₂O₁.₉ and 4H-SiC(0001), with two interfaces", "formula": "La6Sn24C120H24O69Si120", "method": "Quenched from the melt with the learned potential PET-MAD, and partly relaxed in r²SCAN with the channel's inner planes held. The barriers use this stack's line-up, HSE06 edges for the channel, and dielectric-dependent PBE0 edges for the vibrating glass. The channel is two mirrored halves, whose backs are capped with hydrogen and face each other across a gap.", "check_against_measurements": {"summary": "Barriers for holes were compared with 18 photoemission values from three groups, mostly of simple oxides on GaN. A change of insulator within one group's values was 0.63 eV off, against 1.03 eV for predicting no change, but among the metal oxides alone it was hardly better than predicting no change. Barriers for electrons failed the same check (1.6 eV off, no better than no change), and oxynitrides, the interface's own dipole and the other properties are unchecked.", "properties": {"barrier for holes": {"bar": "missed, with an error in a change of 0.63 eV, where 0.5 was allowed and predicting no change gives 1.03", "least_change_taken_as_resolved": "0.65 eV"}}, "failed": {"barrier for electrons": "an error in a change of 1.63 eV, against a bar of 0.50 and 1.60 for predicting no change"}}, "known_limit": "Against 12 measured cases on GaN and SiC, ten of this method's conduction edges were within about 0.8 eV, as often high as low. MgO's was about 3 eV too low, and that of an oxide of Al and Ti 1.5 eV too high. So a change in the barrier for electrons between insulators was no better than predicting none.", "caveats": ["By our own rule, a cell is partly crystallised if its cations' strongest Bragg peak is over half a perfect crystal's. Glassy ones have 0.15 to 0.4 of it, and some lie between.", "The hybrid's gaps of these glasses can miss those of real films by about 2 eV either way. Silica's is 9.9 eV against a measured 8.9 (Afanas'ev and Stesmans, 2000), and MgO's barriers on GaN are 2.3 eV for holes and 0.1 for electrons, against a measured 1.2 and 2.8 (Supardan and colleagues, 2019)."], "quench_ps": 13.8, "partly_crystallised": false, "strongest_bragg_peak_of_the_cations": 0.228, "barriers_ev": {"electrons": -1.819, "holes": 2.282}, "r2scan_gap_at_one_k_point_ev": 1.095, "largest_force_left_ev_angstrom": 0.052, "structure_from_learned_potential": {"lattice_angstrom": [[9.228, 5.328, 0.0], [-9.228, 5.328, 0.0], [0.0, 0.0, 43.157]], "sites_fractional": [["Si", 0.0045, 0.5025, 0.6349], ["Si", 0.1699, 0.8363, 0.6343], ["Si", 0.0015, 0.0022, 0.6349], ["Si", 0.1706, 0.3354, 0.6343], ["Si", 0.3378, 0.6703, 0.6351], ["Si", 0.3354, 0.1672, 0.6355], ["Si", 0.5034, 0.5028, 0.6355], ["Si", 0.6701, 0.8364, 0.6362], ["Si", 0.5007, 0.0011, 0.6363], ["Si", 0.6696, 0.3347, 0.636], ["Si", 0.8338, 0.6673, 0.634], ["Si", 0.8376, 0.1689, 0.6367], ["C", 0.1695, 0.6682, 0.6202], ["C", 0.336, 0.0019, 0.6202], ["C", 0.1697, 0.1686, 0.6204], ["C", 0.3365, 0.5024, 0.6207], ["C", 0.5027, 0.8362, 0.6209], ["C", 0.5031, 0.3351, 0.621], ["C", 0.6687, 0.6688, 0.6204], ["C", 0.8353, 0.003, 0.6206], ["C", 0.6696, 0.1681, 0.6218], ["C", 0.8362, 0.5004, 0.6207], ["C", 0.001, 0.8345, 0.6204], ["C", 0.0027, 0.3355, 0.6207], ["Si", 0.1672, 0.6668, 0.5767], ["Si", 0.334, 0.0003, 0.5768], ["Si", 0.1672, 0.167, 0.5768], ["Si", 0.3339, 0.5004, 0.5769], ["Si", 0.5004, 0.8341, 0.5772], ["Si", 0.5006, 0.3336, 0.5772], ["Si", 0.6669, 0.6672, 0.5768], ["Si", 0.8333, 0.0006, 0.5771], ["Si", 0.6671, 0.1667, 0.5775], ["Si", 0.8336, 0.4996, 0.5768], ["Si", 0.9999, 0.8336, 0.5767], ["Si", 0.0001, 0.3335, 0.5769], ["C", 0.1667, 0.5, 0.5622], ["C", 0.3333, 0.8333, 0.5622], ["C", 0.1667, 1.0, 0.5622], ["C", 0.3333, 0.3333, 0.5622], ["C", 0.5, 0.6667, 0.5622], ["C", 0.5, 0.1667, 0.5622], ["C", 0.6667, 0.5, 0.5622], ["C", 0.8333, 0.8333, 0.5622], ["C", 0.6667, 1.0, 0.5622], ["C", 0.8333, 0.3333, 0.5622], ["C", 0.0, 0.6667, 0.5622], ["C", 0.0, 0.1667, 0.5622], ["Si", 0.1667, 0.5, 0.5183], ["Si", 0.3333, 0.8333, 0.5183], ["Si", 0.1667, 1.0, 0.5183], ["Si", 0.3333, 0.3333, 0.5183], ["Si", 0.5, 0.6667, 0.5183], ["Si", 0.5, 0.1667, 0.5183], ["Si", 0.6667, 0.5, 0.5183], ["Si", 0.8333, 0.8333, 0.5183], ["Si", 0.6667, 1.0, 0.5183], ["Si", 0.8333, 0.3333, 0.5183], ["Si", 0.0, 0.6667, 0.5183], ["Si", 0.0, 0.1667, 0.5183], ["C", 0.1667, 0.6667, 0.5037], ["C", 0.3333, 0.0, 0.5037], ["C", 0.1667, 0.1667, 0.5037], ["C", 0.3333, 0.5, 0.5037], ["C", 0.5, 0.8333, 0.5037], ["C", 0.5, 0.3333, 0.5037], ["C", 0.6667, 0.6667, 0.5037], ["C", 0.8333, 0.0, 0.5037], ["C", 0.6667, 0.1667, 0.5037], ["C", 0.8333, 0.5, 0.5037], ["C", 0.0, 0.8333, 0.5037], ["C", 0.0, 0.3333, 0.5037], ["Si", 0.1667, 0.6667, 0.4599], ["Si", 0.3333, 0.0, 0.4599], ["Si", 0.1667, 0.1667, 0.4599], ["Si", 0.3333, 0.5, 0.4599], ["Si", 0.5, 0.8333, 0.4599], ["Si", 0.5, 0.3333, 0.4599], ["Si", 0.6667, 0.6667, 0.4599], ["Si", 0.8333, 0.0, 0.4599], ["Si", 0.6667, 0.1667, 0.4599], ["Si", 0.8333, 0.5, 0.4599], ["Si", 0.0, 0.8333, 0.4599], ["Si", 0.0, 0.3333, 0.4599], ["C", 1.0, 0.5, 0.4455], ["C", 0.1667, 0.8333, 0.4455], ["C", 0.0, 0.0, 0.4455], ["C", 0.1667, 0.3333, 0.4455], ["C", 0.3333, 0.6667, 0.4455], ["C", 0.3333, 0.1667, 0.4455], ["C", 0.5, 0.5, 0.4455], ["C", 0.6667, 0.8333, 0.4455], ["C", 0.5, 1.0, 0.4455], ["C", 0.6667, 0.3333, 0.4455], ["C", 0.8333, 0.6667, 0.4455], ["C", 0.8333, 0.1667, 0.4455], ["Si", 1.0, 0.5, 0.4016], ["Si", 0.1667, 0.8333, 0.4016], ["Si", 0.0, 0.0, 0.4016], ["Si", 0.1667, 0.3333, 0.4016], ["Si", 0.3333, 0.6667, 0.4016], ["Si", 0.3333, 0.1667, 0.4016], ["Si", 0.5, 0.5, 0.4016], ["Si", 0.6667, 0.8333, 0.4016], ["Si", 0.5, 1.0, 0.4016], ["Si", 0.6667, 0.3333, 0.4016], ["Si", 0.8333, 0.6667, 0.4016], ["Si", 0.8333, 0.1667, 0.4016], ["C", 0.1667, 0.6667, 0.387], ["C", 0.3333, 0.0, 0.387], ["C", 0.1667, 0.1667, 0.387], ["C", 0.3333, 0.5, 0.387], ["C", 0.5, 0.8333, 0.387], ["C", 0.5, 0.3333, 0.387], ["C", 0.6667, 0.6667, 0.387], ["C", 0.8333, 0.0, 0.387], ["C", 0.6667, 0.1667, 0.387], ["C", 0.8333, 0.5, 0.387], ["C", 0.0, 0.8333, 0.387], ["C", 0.0, 0.3333, 0.387], ["H", 0.1667, 0.6667, 0.3622], ["H", 0.3333, 0.0, 0.3622], ["H", 0.1667, 0.1667, 0.3622], ["H", 0.3333, 0.5, 0.3622], ["H", 0.5, 0.8333, 0.3622], ["H", 0.5, 0.3333, 0.3622], ["H", 0.6667, 0.6667, 0.3622], ["H", 0.8333, 0.0, 0.3622], ["H", 0.6667, 0.1667, 0.3622], ["H", 0.8333, 0.5, 0.3622], ["H", 0.0, 0.8333, 0.3622], ["H", 0.0, 0.3333, 0.3622], ["Si", 0.9937, 0.4977, 0.9997], ["Si", 0.1652, 0.8331, 0.0003], ["Si", 0.9998, 0.0006, 0.0008], ["Si", 0.1632, 0.3315, 0.001], ["Si", 0.3249, 0.6627, 0.0015], ["Si", 0.3307, 0.1655, 0.9987], ["Si", 0.4908, 0.5014, 0.0005], ["Si", 0.6642, 0.835, 1.0], ["Si", 0.4985, 0.9982, 0.9985], ["Si", 0.6631, 0.3317, 0.9991], ["Si", 0.8271, 0.6662, 0.9994], ["Si", 0.8309, 0.1675, 0.0005], ["C", 0.1609, 0.6658, 0.0149], ["C", 0.3328, 0.9997, 0.0138], ["C", 0.1654, 0.1655, 0.0148], ["C", 0.327, 0.4991, 0.0159], ["C", 0.4955, 0.8312, 0.0139], ["C", 0.4959, 0.334, 0.0136], ["C", 0.6619, 0.6669, 0.0144], ["C", 0.8322, 0.9999, 0.0147], ["C", 0.6622, 0.1643, 0.0144], ["C", 0.8289, 0.5002, 0.0141], ["C", 0.9972, 0.8316, 0.0141], ["C", 0.9971, 0.3334, 0.0148], ["Si", 0.1654, 0.6665, 0.0585], ["Si", 0.3338, 0.0003, 0.0579], ["Si", 0.1667, 0.1664, 0.0583], ["Si", 0.3324, 0.4999, 0.0589], ["Si", 0.4995, 0.8332, 0.0581], ["Si", 0.4992, 0.3332, 0.0577], ["Si", 0.6659, 0.6667, 0.0582], ["Si", 0.8333, 0.0001, 0.0583], ["Si", 0.6655, 0.1661, 0.058], ["Si", 0.8325, 0.5001, 0.0579], ["Si", 0.9995, 0.8327, 0.0582], ["Si", 0.9994, 0.3334, 0.0583], ["C", 0.1667, 0.5, 0.0728], ["C", 0.3333, 0.8333, 0.0728], ["C", 0.1667, 1.0, 0.0728], ["C", 0.3333, 0.3333, 0.0728], ["C", 0.5, 0.6667, 0.0728], ["C", 0.5, 0.1667, 0.0728], ["C", 0.6667, 0.5, 0.0728], ["C", 0.8333, 0.8333, 0.0728], ["C", 0.6667, 1.0, 0.0728], ["C", 0.8333, 0.3333, 0.0728], ["C", 0.0, 0.6667, 0.0728], ["C", 0.0, 0.1667, 0.0728], ["Si", 0.1667, 0.5, 0.1167], ["Si", 0.3333, 0.8333, 0.1167], ["Si", 0.1667, 1.0, 0.1167], ["Si", 0.3333, 0.3333, 0.1167], ["Si", 0.5, 0.6667, 0.1167], ["Si", 0.5, 0.1667, 0.1167], ["Si", 0.6667, 0.5, 0.1167], ["Si", 0.8333, 0.8333, 0.1167], ["Si", 0.6667, 1.0, 0.1167], ["Si", 0.8333, 0.3333, 0.1167], ["Si", 0.0, 0.6667, 0.1167], ["Si", 0.0, 0.1667, 0.1167], ["C", 0.1667, 0.6667, 0.1313], ["C", 0.3333, 0.0, 0.1313], ["C", 0.1667, 0.1667, 0.1313], ["C", 0.3333, 0.5, 0.1313], ["C", 0.5, 0.8333, 0.1313], ["C", 0.5, 0.3333, 0.1313], ["C", 0.6667, 0.6667, 0.1313], ["C", 0.8333, 0.0, 0.1313], ["C", 0.6667, 0.1667, 0.1313], ["C", 0.8333, 0.5, 0.1313], ["C", 0.0, 0.8333, 0.1313], ["C", 0.0, 0.3333, 0.1313], ["Si", 0.1667, 0.6667, 0.175], ["Si", 0.3333, 0.0, 0.175], ["Si", 0.1667, 0.1667, 0.175], ["Si", 0.3333, 0.5, 0.175], ["Si", 0.5, 0.8333, 0.175], ["Si", 0.5, 0.3333, 0.175], ["Si", 0.6667, 0.6667, 0.175], ["Si", 0.8333, 0.0, 0.175], ["Si", 0.6667, 0.1667, 0.175], ["Si", 0.8333, 0.5, 0.175], ["Si", 0.0, 0.8333, 0.175], ["Si", 0.0, 0.3333, 0.175], ["C", 1.0, 0.5, 0.1895], ["C", 0.1667, 0.8333, 0.1895], ["C", 0.0, 0.0, 0.1895], ["C", 0.1667, 0.3333, 0.1895], ["C", 0.3333, 0.6667, 0.1895], ["C", 0.3333, 0.1667, 0.1895], ["C", 0.5, 0.5, 0.1895], ["C", 0.6667, 0.8333, 0.1895], ["C", 0.5, 1.0, 0.1895], ["C", 0.6667, 0.3333, 0.1895], ["C", 0.8333, 0.6667, 0.1895], ["C", 0.8333, 0.1667, 0.1895], ["Si", 1.0, 0.5, 0.2334], ["Si", 0.1667, 0.8333, 0.2334], ["Si", 0.0, 0.0, 0.2334], ["Si", 0.1667, 0.3333, 0.2334], ["Si", 0.3333, 0.6667, 0.2334], ["Si", 0.3333, 0.1667, 0.2334], ["Si", 0.5, 0.5, 0.2334], ["Si", 0.6667, 0.8333, 0.2334], ["Si", 0.5, 1.0, 0.2334], ["Si", 0.6667, 0.3333, 0.2334], ["Si", 0.8333, 0.6667, 0.2334], ["Si", 0.8333, 0.1667, 0.2334], ["C", 0.1667, 0.6667, 0.248], ["C", 0.3333, 0.0, 0.248], ["C", 0.1667, 0.1667, 0.248], ["C", 0.3333, 0.5, 0.248], ["C", 0.5, 0.8333, 0.248], ["C", 0.5, 0.3333, 0.248], ["C", 0.6667, 0.6667, 0.248], ["C", 0.8333, 0.0, 0.248], ["C", 0.6667, 0.1667, 0.248], ["C", 0.8333, 0.5, 0.248], ["C", 0.0, 0.8333, 0.248], ["C", 0.0, 0.3333, 0.248], ["H", 0.1667, 0.6667, 0.2728], ["H", 0.3333, 0.0, 0.2728], ["H", 0.1667, 0.1667, 0.2728], ["H", 0.3333, 0.5, 0.2728], ["H", 0.5, 0.8333, 0.2728], ["H", 0.5, 0.3333, 0.2728], ["H", 0.6667, 0.6667, 0.2728], ["H", 0.8333, 0.0, 0.2728], ["H", 0.6667, 0.1667, 0.2728], ["H", 0.8333, 0.5, 0.2728], ["H", 0.0, 0.8333, 0.2728], ["H", 0.0, 0.3333, 0.2728], ["Sn", 0.8352, 0.3444, 0.8043], ["O", 0.8447, 0.5484, 0.727], ["Sn", 0.1779, 0.009, 0.9321], ["O", 0.0062, 0.9946, 0.9624], ["O", 0.0476, 0.3392, 0.7249], ["Sn", 0.2899, 0.4706, 0.9326], ["O", 0.957, 0.9293, 0.7774], ["O", 0.3267, 0.159, 0.9607], ["O", 0.641, 0.3236, 0.7855], ["Sn", 0.0057, 0.1505, 0.7008], ["O", 0.6712, 0.3376, 0.6746], ["O", 0.0978, 0.651, 0.9041], ["O", 0.5391, 0.3246, 0.726], ["O", 0.3414, 0.6709, 0.6731], ["O", 0.1538, 0.164, 0.7316], ["O", 0.1755, 0.8404, 0.9615], ["Sn", 0.1069, 0.049, 0.8199], ["Sn", 0.4626, 0.137, 0.7024], ["Sn", 0.6986, 0.3146, 0.8673], ["O", 0.7836, 0.2488, 0.9056], ["O", 0.9934, 0.8545, 0.9112], ["O", 0.3477, 0.5635, 0.7343], ["O", 0.6785, 0.6695, 0.7318], ["Sn", 0.3917, 0.9704, 0.8602], ["Sn", 0.4727, 0.721, 0.8063], ["O", 0.6823, 0.7106, 0.9033], ["O", 0.3785, 0.6679, 0.9095], ["O", 0.5551, 0.4011, 0.8527], ["Sn", 0.6823, 0.0607, 0.9318], ["O", 0.6705, 0.8379, 0.6733], ["O", 0.257, 0.5773, 0.7989], ["Sn", 0.1775, 0.6715, 0.7716], ["La", 0.2376, 0.3617, 0.7708], ["O", 0.0144, 0.5118, 0.6741], ["La", 0.9785, 0.1711, 0.8736], ["O", 0.1697, 0.8358, 0.6718], ["La", 0.6236, 0.4735, 0.9287], ["O", 0.8218, 0.2436, 0.845], ["O", 0.5937, 0.7047, 0.8408], ["La", 0.8113, 0.3014, 0.7242], ["O", 0.4091, 0.4308, 0.9027], ["Sn", 0.2764, 0.7688, 0.9296], ["O", 0.9967, 0.8399, 0.7228], ["Sn", 0.3589, 0.2697, 0.8732], ["Sn", 0.649, 0.508, 0.7025], ["O", 0.1867, 0.1485, 0.9006], ["O", 0.5, 0.9853, 0.9597], ["O", 0.9948, 0.5048, 0.9624], ["Sn", 0.9579, 0.4497, 0.9188], ["O", 0.0798, 0.786, 0.7761], ["O", 0.664, 0.3328, 0.9619], ["Sn", 0.1498, 0.9922, 0.7507], ["O", 0.3404, 0.0195, 0.7396], ["O", 0.3014, 0.6463, 0.9633], ["La", 0.954, 0.7389, 0.8641], ["Sn", 0.8286, 0.8492, 0.9347], ["O", 0.004, 0.0064, 0.6722], ["O", 0.789, 0.6589, 0.7998], ["O", 0.0064, 0.1734, 0.8019], ["O", 0.6732, 0.8529, 0.9619], ["O", 0.1662, 0.3284, 0.9637], ["O", 0.8319, 0.0448, 0.7304], ["Sn", 0.6158, 0.4756, 0.8094], ["O", 0.5912, 0.0895, 0.7321], ["O", 0.1925, 0.9357, 0.846], ["O", 0.5073, 0.5104, 0.6732], ["O", 0.4115, 0.7979, 0.8475], ["O", 0.1545, 0.6574, 0.7248], ["O", 0.5576, 0.9543, 0.8942], ["O", 0.8541, 0.1816, 0.6748], ["O", 0.3351, 0.1639, 0.6731], ["O", 0.8134, 0.4963, 0.8956], ["O", 0.2166, 0.248, 0.8419], ["O", 0.8102, 0.4772, 0.8345], ["O", 0.8316, 0.1743, 0.9632], ["Sn", 0.5056, 0.0755, 0.7768], ["O", 0.9847, 0.464, 0.7744], ["Sn", 0.0145, 0.6895, 0.6977], ["O", 0.4632, 0.5121, 0.7941], ["O", 0.2973, 0.9371, 0.9058], ["O", 0.1684, 0.3372, 0.6728], ["La", 0.562, 0.817, 0.7179], ["Sn", 0.5471, 0.7656, 0.8798], ["O", 0.9426, 0.9496, 0.8487], ["O", 0.1007, 0.3859, 0.9067], ["O", 0.7434, 0.1556, 0.7807], ["Sn", 0.8569, 0.7173, 0.7578], ["O", 0.5045, 0.0973, 0.8239], ["O", 0.2559, 0.1246, 0.7873], ["O", 0.8115, 0.6735, 0.9613], ["O", 0.6431, 0.8477, 0.7776], ["O", 0.8316, 0.6539, 0.6724], ["Sn", 0.8358, 0.0293, 0.7767], ["O", 0.393, 0.8456, 0.7792], ["Sn", 0.2018, 0.513, 0.7011], ["O", 0.4972, 0.0034, 0.6743], ["O", 0.4908, 0.18, 0.8839], ["O", 0.8265, 0.0123, 0.9115], ["O", 0.4722, 0.5111, 0.9629]]}, "structure_after_r2scan": {"lattice_angstrom": [[9.228, 5.328, 0.0], [-9.228, 5.328, 0.0], [0.0, 0.0, 43.157]], "sites_fractional": [["Si", 0.0044, 0.5007, 0.6344], ["Si", 0.1703, 0.8352, 0.6341], ["Si", 0.0016, 0.0002, 0.6346], ["Si", 0.1706, 0.3336, 0.634], ["Si", 0.3379, 0.6689, 0.6348], ["Si", 0.3354, 0.1658, 0.6354], ["Si", 0.5032, 0.5011, 0.6353], ["Si", 0.67, 0.8349, 0.6356], ["Si", 0.501, 0.0, 0.636], ["Si", 0.6696, 0.3332, 0.6355], ["Si", 0.8338, 0.6659, 0.6337], ["Si", 0.8381, 0.1676, 0.6364], ["C", 0.1697, 0.6671, 0.6202], ["C", 0.3362, 0.0008, 0.6203], ["C", 0.1696, 0.167, 0.6205], ["C", 0.3365, 0.501, 0.6207], ["C", 0.5027, 0.8351, 0.6209], ["C", 0.5029, 0.3337, 0.621], ["C", 0.6686, 0.6674, 0.6204], ["C", 0.8356, 0.0016, 0.6206], ["C", 0.67, 0.1668, 0.6219], ["C", 0.8362, 0.4992, 0.6206], ["C", 0.0012, 0.833, 0.6204], ["C", 0.0029, 0.3341, 0.6206], ["Si", 0.1673, 0.6666, 0.5766], ["Si", 0.334, 0.0001, 0.5768], ["Si", 0.1673, 0.1667, 0.5767], ["Si", 0.334, 0.5001, 0.5768], ["Si", 0.5003, 0.8339, 0.577], ["Si", 0.5004, 0.3333, 0.5771], ["Si", 0.6669, 0.6669, 0.5767], ["Si", 0.8334, 0.0004, 0.577], ["Si", 0.6672, 0.1664, 0.5774], ["Si", 0.8336, 0.4994, 0.5767], ["Si", 0.9999, 0.8333, 0.5766], ["Si", 0.0002, 0.3333, 0.5767], ["C", 0.1667, 0.5, 0.5622], ["C", 0.3333, 0.8333, 0.5622], ["C", 0.1667, 1.0, 0.5622], ["C", 0.3333, 0.3333, 0.5622], ["C", 0.5, 0.6667, 0.5622], ["C", 0.5, 0.1667, 0.5622], ["C", 0.6667, 0.5, 0.5622], ["C", 0.8333, 0.8333, 0.5622], ["C", 0.6667, 1.0, 0.5622], ["C", 0.8333, 0.3333, 0.5622], ["C", 0.0, 0.6667, 0.5622], ["C", 0.0, 0.1667, 0.5622], ["Si", 0.1667, 0.5, 0.5183], ["Si", 0.3333, 0.8333, 0.5183], ["Si", 0.1667, 1.0, 0.5183], ["Si", 0.3333, 0.3333, 0.5183], ["Si", 0.5, 0.6667, 0.5183], ["Si", 0.5, 0.1667, 0.5183], ["Si", 0.6667, 0.5, 0.5183], ["Si", 0.8333, 0.8333, 0.5183], ["Si", 0.6667, 1.0, 0.5183], ["Si", 0.8333, 0.3333, 0.5183], ["Si", 0.0, 0.6667, 0.5183], ["Si", 0.0, 0.1667, 0.5183], ["C", 0.1667, 0.6667, 0.5037], ["C", 0.3333, 0.0, 0.5037], ["C", 0.1667, 0.1667, 0.5037], ["C", 0.3333, 0.5, 0.5037], ["C", 0.5, 0.8333, 0.5037], ["C", 0.5, 0.3333, 0.5037], ["C", 0.6667, 0.6667, 0.5037], ["C", 0.8333, 0.0, 0.5037], ["C", 0.6667, 0.1667, 0.5037], ["C", 0.8333, 0.5, 0.5037], ["C", 0.0, 0.8333, 0.5037], ["C", 0.0, 0.3333, 0.5037], ["Si", 0.1667, 0.6667, 0.4599], ["Si", 0.3333, 0.0, 0.4599], ["Si", 0.1667, 0.1667, 0.4599], ["Si", 0.3333, 0.5, 0.4599], ["Si", 0.5, 0.8333, 0.4599], ["Si", 0.5, 0.3333, 0.4599], ["Si", 0.6667, 0.6667, 0.4599], ["Si", 0.8333, 0.0, 0.4599], ["Si", 0.6667, 0.1667, 0.4599], ["Si", 0.8333, 0.5, 0.4599], ["Si", 0.0, 0.8333, 0.4599], ["Si", 0.0, 0.3333, 0.4599], ["C", 1.0, 0.5, 0.4455], ["C", 0.1667, 0.8333, 0.4455], ["C", 0.0, 0.0, 0.4455], ["C", 0.1667, 0.3333, 0.4455], ["C", 0.3333, 0.6667, 0.4455], ["C", 0.3333, 0.1667, 0.4455], ["C", 0.5, 0.5, 0.4455], ["C", 0.6667, 0.8333, 0.4455], ["C", 0.5, 1.0, 0.4455], ["C", 0.6667, 0.3333, 0.4455], ["C", 0.8333, 0.6667, 0.4455], ["C", 0.8333, 0.1667, 0.4455], ["Si", 1.0, 0.5, 0.4016], ["Si", 0.1667, 0.8333, 0.4016], ["Si", 0.0, 0.0, 0.4016], ["Si", 0.1667, 0.3333, 0.4016], ["Si", 0.3333, 0.6667, 0.4016], ["Si", 0.3333, 0.1667, 0.4016], ["Si", 0.5, 0.5, 0.4016], ["Si", 0.6667, 0.8333, 0.4016], ["Si", 0.5, 1.0, 0.4016], ["Si", 0.6667, 0.3333, 0.4016], ["Si", 0.8333, 0.6667, 0.4016], ["Si", 0.8333, 0.1667, 0.4016], ["C", 0.1667, 0.6667, 0.387], ["C", 0.3333, 0.0, 0.387], ["C", 0.1667, 0.1667, 0.387], ["C", 0.3333, 0.5, 0.387], ["C", 0.5, 0.8333, 0.387], ["C", 0.5, 0.3333, 0.387], ["C", 0.6667, 0.6667, 0.387], ["C", 0.8333, 0.0, 0.387], ["C", 0.6667, 0.1667, 0.387], ["C", 0.8333, 0.5, 0.387], ["C", 0.0, 0.8333, 0.387], ["C", 0.0, 0.3333, 0.387], ["H", 0.1667, 0.6667, 0.3622], ["H", 0.3333, 0.0, 0.3622], ["H", 0.1667, 0.1667, 0.3622], ["H", 0.3333, 0.5, 0.3622], ["H", 0.5, 0.8333, 0.3622], ["H", 0.5, 0.3333, 0.3622], ["H", 0.6667, 0.6667, 0.3622], ["H", 0.8333, 0.0, 0.3622], ["H", 0.6667, 0.1667, 0.3622], ["H", 0.8333, 0.5, 0.3622], ["H", 0.0, 0.8333, 0.3622], ["H", 0.0, 0.3333, 0.3622], ["Si", 0.9955, 0.4978, 1.0], ["Si", 0.1655, 0.8318, 0.0006], ["Si", 0.0, 0.9996, 0.0007], ["Si", 0.1632, 0.3301, 0.0011], ["Si", 0.3263, 0.6622, 0.0013], ["Si", 0.3308, 0.1644, 0.9987], ["Si", 0.4908, 0.5002, 0.0003], ["Si", 0.6644, 0.835, 0.9999], ["Si", 0.4995, 0.9988, 0.9985], ["Si", 0.6651, 0.3317, 0.9991], ["Si", 0.8273, 0.6651, 0.9996], ["Si", 0.8319, 0.168, 0.0002], ["C", 0.1624, 0.6653, 0.0148], ["C", 0.3329, 0.9991, 0.0137], ["C", 0.1655, 0.1644, 0.0148], ["C", 0.3275, 0.4983, 0.0157], ["C", 0.4961, 0.831, 0.0137], ["C", 0.4969, 0.3333, 0.0131], ["C", 0.6618, 0.6665, 0.0141], ["C", 0.8328, 0.0001, 0.0143], ["C", 0.6635, 0.1647, 0.0143], ["C", 0.8303, 0.4999, 0.0141], ["C", 0.9975, 0.8308, 0.0141], ["C", 0.9977, 0.333, 0.0147], ["Si", 0.1657, 0.6664, 0.0585], ["Si", 0.3338, 0.0002, 0.0579], ["Si", 0.1666, 0.166, 0.0583], ["Si", 0.3324, 0.4997, 0.0589], ["Si", 0.4994, 0.833, 0.0581], ["Si", 0.4992, 0.3331, 0.0576], ["Si", 0.6657, 0.6665, 0.0581], ["Si", 0.8335, 0.0001, 0.0582], ["Si", 0.6657, 0.1661, 0.058], ["Si", 0.8327, 0.5, 0.058], ["Si", 0.9995, 0.8325, 0.0582], ["Si", 0.9993, 0.3332, 0.0583], ["C", 0.1667, 0.5, 0.0728], ["C", 0.3333, 0.8333, 0.0728], ["C", 0.1667, 1.0, 0.0728], ["C", 0.3333, 0.3333, 0.0728], ["C", 0.5, 0.6667, 0.0728], ["C", 0.5, 0.1667, 0.0728], ["C", 0.6667, 0.5, 0.0728], ["C", 0.8333, 0.8333, 0.0728], ["C", 0.6667, 1.0, 0.0728], ["C", 0.8333, 0.3333, 0.0728], ["C", 0.0, 0.6667, 0.0728], ["C", 0.0, 0.1667, 0.0728], ["Si", 0.1667, 0.5, 0.1167], ["Si", 0.3333, 0.8333, 0.1167], ["Si", 0.1667, 1.0, 0.1167], ["Si", 0.3333, 0.3333, 0.1167], ["Si", 0.5, 0.6667, 0.1167], ["Si", 0.5, 0.1667, 0.1167], ["Si", 0.6667, 0.5, 0.1167], ["Si", 0.8333, 0.8333, 0.1167], ["Si", 0.6667, 1.0, 0.1167], ["Si", 0.8333, 0.3333, 0.1167], ["Si", 0.0, 0.6667, 0.1167], ["Si", 0.0, 0.1667, 0.1167], ["C", 0.1667, 0.6667, 0.1313], ["C", 0.3333, 0.0, 0.1313], ["C", 0.1667, 0.1667, 0.1313], ["C", 0.3333, 0.5, 0.1313], ["C", 0.5, 0.8333, 0.1313], ["C", 0.5, 0.3333, 0.1313], ["C", 0.6667, 0.6667, 0.1313], ["C", 0.8333, 0.0, 0.1313], ["C", 0.6667, 0.1667, 0.1313], ["C", 0.8333, 0.5, 0.1313], ["C", 0.0, 0.8333, 0.1313], ["C", 0.0, 0.3333, 0.1313], ["Si", 0.1667, 0.6667, 0.175], ["Si", 0.3333, 0.0, 0.175], ["Si", 0.1667, 0.1667, 0.175], ["Si", 0.3333, 0.5, 0.175], ["Si", 0.5, 0.8333, 0.175], ["Si", 0.5, 0.3333, 0.175], ["Si", 0.6667, 0.6667, 0.175], ["Si", 0.8333, 0.0, 0.175], ["Si", 0.6667, 0.1667, 0.175], ["Si", 0.8333, 0.5, 0.175], ["Si", 0.0, 0.8333, 0.175], ["Si", 0.0, 0.3333, 0.175], ["C", 1.0, 0.5, 0.1895], ["C", 0.1667, 0.8333, 0.1895], ["C", 0.0, 0.0, 0.1895], ["C", 0.1667, 0.3333, 0.1895], ["C", 0.3333, 0.6667, 0.1895], ["C", 0.3333, 0.1667, 0.1895], ["C", 0.5, 0.5, 0.1895], ["C", 0.6667, 0.8333, 0.1895], ["C", 0.5, 1.0, 0.1895], ["C", 0.6667, 0.3333, 0.1895], ["C", 0.8333, 0.6667, 0.1895], ["C", 0.8333, 0.1667, 0.1895], ["Si", 1.0, 0.5, 0.2334], ["Si", 0.1667, 0.8333, 0.2334], ["Si", 0.0, 0.0, 0.2334], ["Si", 0.1667, 0.3333, 0.2334], ["Si", 0.3333, 0.6667, 0.2334], ["Si", 0.3333, 0.1667, 0.2334], ["Si", 0.5, 0.5, 0.2334], ["Si", 0.6667, 0.8333, 0.2334], ["Si", 0.5, 1.0, 0.2334], ["Si", 0.6667, 0.3333, 0.2334], ["Si", 0.8333, 0.6667, 0.2334], ["Si", 0.8333, 0.1667, 0.2334], ["C", 0.1667, 0.6667, 0.248], ["C", 0.3333, 0.0, 0.248], ["C", 0.1667, 0.1667, 0.248], ["C", 0.3333, 0.5, 0.248], ["C", 0.5, 0.8333, 0.248], ["C", 0.5, 0.3333, 0.248], ["C", 0.6667, 0.6667, 0.248], ["C", 0.8333, 0.0, 0.248], ["C", 0.6667, 0.1667, 0.248], ["C", 0.8333, 0.5, 0.248], ["C", 0.0, 0.8333, 0.248], ["C", 0.0, 0.3333, 0.248], ["H", 0.1667, 0.6667, 0.2728], ["H", 0.3333, 0.0, 0.2728], ["H", 0.1667, 0.1667, 0.2728], ["H", 0.3333, 0.5, 0.2728], ["H", 0.5, 0.8333, 0.2728], ["H", 0.5, 0.3333, 0.2728], ["H", 0.6667, 0.6667, 0.2728], ["H", 0.8333, 0.0, 0.2728], ["H", 0.6667, 0.1667, 0.2728], ["H", 0.8333, 0.5, 0.2728], ["H", 0.0, 0.8333, 0.2728], ["H", 0.0, 0.3333, 0.2728], ["Sn", 0.8354, 0.339, 0.804], ["O", 0.8455, 0.5433, 0.7265], ["Sn", 0.1776, 0.0004, 0.9329], ["O", 0.0057, 0.99, 0.9621], ["O", 0.0506, 0.3335, 0.725], ["Sn", 0.2878, 0.4615, 0.9327], ["O", 0.9575, 0.9206, 0.7773], ["O", 0.326, 0.155, 0.9606], ["O", 0.6387, 0.3145, 0.7862], ["Sn", 0.0079, 0.1455, 0.7004], ["O", 0.6713, 0.335, 0.6744], ["O", 0.0824, 0.6294, 0.9038], ["O", 0.5382, 0.3218, 0.7259], ["O", 0.3419, 0.6683, 0.673], ["O", 0.1528, 0.1547, 0.7317], ["O", 0.1742, 0.8345, 0.9615], ["Sn", 0.1081, 0.0384, 0.8199], ["Sn", 0.4631, 0.1352, 0.702], ["Sn", 0.6963, 0.3017, 0.867], ["O", 0.7767, 0.231, 0.905], ["O", 0.9926, 0.8449, 0.9117], ["O", 0.3446, 0.5593, 0.7343], ["O", 0.6789, 0.6642, 0.7313], ["Sn", 0.3941, 0.9598, 0.8605], ["Sn", 0.4753, 0.7136, 0.8057], ["O", 0.6772, 0.7027, 0.904], ["O", 0.3633, 0.6509, 0.9075], ["O", 0.551, 0.3865, 0.8521], ["Sn", 0.6802, 0.046, 0.9327], ["O", 0.67, 0.8358, 0.6729], ["O", 0.2606, 0.5722, 0.7983], ["Sn", 0.1818, 0.6655, 0.7706], ["La", 0.2387, 0.3541, 0.77], ["O", 0.0142, 0.5079, 0.6739], ["La", 0.9759, 0.16, 0.8733], ["O", 0.171, 0.8338, 0.6718], ["La", 0.6221, 0.4677, 0.929], ["O", 0.8242, 0.2376, 0.8445], ["O", 0.587, 0.6873, 0.8409], ["La", 0.8146, 0.2973, 0.7222], ["O", 0.4047, 0.4211, 0.9022], ["Sn", 0.2583, 0.7476, 0.9292], ["O", 0.9984, 0.8344, 0.7227], ["Sn", 0.3575, 0.2583, 0.8735], ["Sn", 0.6497, 0.5032, 0.7016], ["O", 0.1871, 0.1363, 0.9006], ["O", 0.5029, 0.9893, 0.9599], ["O", 0.0029, 0.5081, 0.9623], ["Sn", 0.9448, 0.4274, 0.9207], ["O", 0.0845, 0.7799, 0.7757], ["O", 0.6717, 0.3352, 0.9618], ["Sn", 0.1516, 0.9838, 0.7508], ["O", 0.3429, 0.0153, 0.7392], ["O", 0.3055, 0.6439, 0.9628], ["La", 0.9611, 0.7278, 0.8651], ["Sn", 0.8283, 0.8416, 0.9349], ["O", 0.0036, 0.001, 0.6721], ["O", 0.7923, 0.6471, 0.7989], ["O", 0.0092, 0.1645, 0.8019], ["O", 0.6738, 0.8531, 0.9614], ["O", 0.1648, 0.3226, 0.9638], ["O", 0.8353, 0.039, 0.7302], ["Sn", 0.6163, 0.4698, 0.8098], ["O", 0.5942, 0.0885, 0.7321], ["O", 0.1969, 0.9254, 0.8453], ["O", 0.5065, 0.5063, 0.6732], ["O", 0.4106, 0.7871, 0.8468], ["O", 0.154, 0.652, 0.7242], ["O", 0.5575, 0.9405, 0.8942], ["O", 0.8556, 0.1785, 0.6747], ["O", 0.3349, 0.1618, 0.6731], ["O", 0.8061, 0.4785, 0.896], ["O", 0.2157, 0.2355, 0.8422], ["O", 0.8084, 0.4685, 0.8349], ["O", 0.8328, 0.1759, 0.9626], ["Sn", 0.5103, 0.0699, 0.7767], ["O", 0.9876, 0.4597, 0.7748], ["Sn", 0.015, 0.6858, 0.6968], ["O", 0.4666, 0.5063, 0.7929], ["O", 0.2911, 0.9197, 0.9053], ["O", 0.1688, 0.3335, 0.6727], ["La", 0.5626, 0.8136, 0.7167], ["Sn", 0.5394, 0.7494, 0.8799], ["O", 0.946, 0.9378, 0.8489], ["O", 0.0933, 0.3728, 0.9076], ["O", 0.7466, 0.1498, 0.7806], ["Sn", 0.8568, 0.7101, 0.757], ["O", 0.5095, 0.0845, 0.824], ["O", 0.2577, 0.1155, 0.7874], ["O", 0.8096, 0.6685, 0.9614], ["O", 0.6487, 0.8421, 0.7787], ["O", 0.8315, 0.651, 0.6723], ["Sn", 0.8395, 0.0241, 0.7763], ["O", 0.3989, 0.8405, 0.7779], ["Sn", 0.2017, 0.5087, 0.7003], ["O", 0.4985, 0.0021, 0.6742], ["O", 0.4884, 0.1666, 0.8836], ["O", 0.8284, 0.0048, 0.9117], ["O", 0.4709, 0.5063, 0.9624]]}, "definitions": "The barrier for holes is the channel's valence edge less the insulator's, and that for electrons is the insulator's conduction edge less the channel's. By our own rule, the glass's valence edge passes over one filled level for every 20 anions, which in oxides usually puts it 0.2 to 0.7 eV under the highest, and with nitrogen can put it further. Its conduction edge passes over up to as many empty levels that are spread over fewer than ten atoms.", "run_times": ["r²SCAN and HSE06 on the channel's crystal (8 atoms): 8 s on 16 vCPUs (Intel Xeon).", "melt, quench and vibrations of the glass with PET-MAD, 6 runs (116 atoms): 1,493 to 1,889 s each on 4 vCPUs (AMD EPYC, Intel Xeon).", "r²SCAN relaxation of the glass in the DFT code, 6 runs (116 atoms): 153 to 797 s each on 16 vCPUs (AMD EPYC, Intel Xeon).", "levels of the glass in the DFT code, once with HSE06 and twice with dielectric-dependent PBE0, 6 runs (116 atoms): 384 to 1,039 s each on 16 vCPUs (AMD EPYC, Intel Xeon).", "melt and quench of the insulator on the channel with PET-MAD, 10 runs (267 atoms): 679 to 1,746 s each on 16 vCPUs (AMD EPYC, Intel Xeon).", "r²SCAN relaxation of the stack in the DFT code, 10 runs (363 atoms): 185 to 957 s each on 16 vCPUs (AMD EPYC, Intel Xeon)."]}